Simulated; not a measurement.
{"formula": "Ba5Pt2Ge", "space_group": "I4/mcm", "property": "relaxed structure and formation energy", "method": {"name": "r²SCAN", "program": "our DFT code", "known_error": "On alloys and other crystals with few anions or none in our tests, it missed measured formation enthalpies by 0.05 eV per atom and volumes by 1.5% on average. Its competing phases and elements may have used any of our builds. Put on one zero, their energies agreed within 0.13 meV per atom in nine of ten, but about one magnetic run in fifty ended in another state."}, "notes": ["A learned potential took the relaxation's first steps, and DFT finished it. No distortion of lower symmetry was looked for, except any that an order of spins or orbitals brings, so the crystal may be unstable against one.", "The values with spin–orbit coupling rest on a further run, with no atom moved and the spins started along c. All the others leave it out. In our tests on six compounds, our DFT code and VASP differed by 0.01 eV per atom on average in the coupling's effect on the formation energy.", "The hull is built from a list of measured and predicted phases of these elements, in the same method. Most of those were relaxed by a learned potential and then loosely by DFT, which in a few left the potential's cell as it was.", "In our tests the cohesive energies of 22 transition metals missed by 0.4 eV per atom on average, and a compound carries its elements' errors in proportion.", "The states at the Fermi level are averaged over about 0.1 eV.", "A label such as Ba1 counts that element's sites, in the structure's order.", "The formation energy is relative to bcc Ba, fcc Pt and diamond Ge.", "Our list of phases has no other structure of this formula, so none was compared."], "caution": "Some of these results are doubtful; see the notes after them.", "structure": {"cell": {"a": 8.484, "c": 15.576}, "sites": [["Ba", "4c", 0, 0, 0], ["Ba", "16l", 0.1757, 0.6757, 0.1393], ["Pt", "8h", 0.3824, 0.8824, 0], ["Ge", "4a", 0, 0, 0.25]], "relaxed_in": "r²SCAN", "before_relaxation": {"source": "a guess, made by putting other elements into another crystal's structure, and relaxing or resizing it with learned potentials", "space_group": "I4/mcm", "cell": {"a": 8.435, "c": 15.54}, "sites": [["Ba", "4c", 0, 0, 0], ["Ba", "16l", 0.1761, 0.6761, 0.1375], ["Pt", "8h", 0.3824, 0.8824, 0], ["Ge", "4a", 0, 0, 0.25]]}}, "values": {"formation_energy_eV_per_atom": -0.703, "energy_above_hull_meV_per_atom": 36, "cohesive_energy_eV_per_atom": 3.88, "band_gap_eV": 0.0, "states_at_fermi_level_per_eV_per_atom": 0.71, "unenhanced_sommerfeld_coefficient_mJ_per_K2_per_mol_of_atoms": 1.68, "density_g_per_cm3": 6.81, "volume_Å3_per_atom": 35.04, "magnetic_order": "ferromagnetic", "kind_of_order_is_decided_in_this_method": false, "net_moment_μB_per_formula_unit": 0.45, "formation_energy_with_spin_orbit_eV_per_atom": -0.676, "band_gap_with_spin_orbit_eV": 0.0, "states_at_fermi_level_with_spin_orbit_per_eV_per_atom": 0.73, "dimensions_of_bonding": 3, "is_polar": false, "nearest_neighbours_Å": {"Pt–Pt": 2.82, "Ba–Pt": 3.3, "Ba–Ge": 3.57}, "neighbours": {"Ba1": "4 Pt at 3.39 Å, 8 Ba at 3.81 Å and 2 Ge at 3.89 Å", "Ba2": "3 Pt (1 at 3.30 and 2 at 3.34 Å), 2 Ge at 3.57 Å and 9 Ba at 3.81 to 4.43 Å", "Pt": "1 Pt at 2.82 Å and 8 Ba (2 at 3.30, 4 at 3.34 and 2 at 3.39 Å)", "Ge": "10 Ba (8 at 3.57 and 2 at 3.89 Å)"}, "lowest_mixture_of_other_formulas": [{"formula": "Ba2Pt", "space_group": "R-3m", "share_of_atoms": 0.625, "formation_energy_eV_per_atom": -0.723, "structure_is_from": "Alexandria"}, {"formula": "Ba2Ge", "space_group": "Pnma", "share_of_atoms": 0.25, "formation_energy_eV_per_atom": -0.64, "structure_is_from": "the Materials Project"}, {"formula": "BaPtGe", "space_group": "P2_13", "share_of_atoms": 0.125, "formation_energy_eV_per_atom": -1.021, "structure_is_from": "the Materials Project"}], "energy_above_that_mixture_meV_per_atom": 36}, "notes_on_the_results": {"notes": ["The relaxed crystal is itself among the listed phases, one built by analogy with a form of Ba₅GeSi₂.", "The magnetic order is undecided, since a rougher run with opposed spins, which are slight within the atomic spheres, ended near or below parallel spins and wasn't followed up. DFT often gives a metal weak moments that the real one lacks, so this one's may not be real."]}, "run_times": {"relaxation_and_ground_state": ["The learned potential PET-MAD, first guess at the structure, which DFT may not use (16 atoms): 15 s on 4 vCPUs (AMD EPYC).", "Our DFT code, r²SCAN single point, 3 runs (16 atoms): from 9 s (75 k-points, light settings) to 32 s (72 k-points, spin-polarised, light settings) on 4 vCPUs (AMD EPYC), summing to 60 s.", "Our DFT code, r²SCAN single point, 5 runs (spin-polarised, light settings): from 11 s (16 atoms, 75 k-points) to 46 s (32 atoms, 36 k-points) on 16 vCPUs, summing to 2.4 min.", "Our DFT code, r²SCAN relaxation, 6 runs (16 atoms): from 17 s (75 k-points, 6 steps) to 40 s (200 k-points, spin-polarised, 2 steps) on 16 vCPUs, summing to 2.4 min.", "Our DFT code, r²SCAN single point with band energies (16 atoms, 200 k-points, bands at 61 k-points, spin-polarised): 48 s on 16 vCPUs (AMD EPYC).", "Our DFT code, r²SCAN single point with density of states (16 atoms, 32 k-points, 256-point k-mesh for the density of states, spin-polarised): 29 s on 16 vCPUs (AMD EPYC).", "Our DFT code, r²SCAN+SOC single point with density of states (16 atoms, 32 k-points, 256-point k-mesh for the density of states): 57 s on 16 vCPUs (Intel Xeon).", "Together these used 2.0 vCPU-hours."]}}